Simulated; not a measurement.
{"material": "amorphous Mg₀.₆Y₀.₄O₁.₀₃N₀.₁₁ on GaN", "family": "amorphous insulators on GaN and silicon carbide", "design": {"channel": "GaN", "host": "Mg", "guest": "Y", "share": 0.4, "nitrogen": 0.1}, "what": "band alignment of amorphous Mg₀.₆Y₀.₄O₁.₀₃N₀.₁₁ on GaN(0001)", "method": "The line-up is the mean of 10 stacks in r²SCAN, and the insulator's edges are the median of 6 vibrating cells in dielectric-dependent PBE0. All were quenched with the learned potential PET-MAD. The channel's edges are HSE06's, with spin–orbit coupling. The code is our DFT code, but for the channel's lattice and spin–orbit shift and the permittivity, which are VASP's. The interfaces are abrupt, with no interlayer. A stack has a gap if r²SCAN gives it over 0.3 eV at its one k-point. The others are averaged in, and the barriers are unsound if they are the majority. The optical permittivity is from r²SCAN in VASP.", "check_against_measurements": {"summary": "Barriers for holes were compared with 18 photoemission values from three groups, mostly of simple oxides on GaN. A change of insulator within one group's values was 0.63 eV off, against 1.03 eV for predicting no change, but among the metal oxides alone it was hardly better than predicting no change. Barriers for electrons failed the same check (1.6 eV off, no better than no change), and oxynitrides, the interface's own dipole and the other properties are unchecked.", "properties": {"barrier for holes": {"bar": "missed, with an error in a change of 0.63 eV, where 0.5 was allowed and predicting no change gives 1.03", "least_change_taken_as_resolved": "0.65 eV"}}, "failed": {"barrier for electrons": "an error in a change of 1.63 eV, against a bar of 0.50 and 1.60 for predicting no change"}}, "known_limit": "Against 12 measured cases on GaN and SiC, ten of this method's conduction edges were within about 0.8 eV, as often high as low. MgO's was about 3 eV too low, and that of an oxide of Al and Ti 1.5 eV too high. So a change in the barrier for electrons between insulators was no better than predicting none.", "caveats": ["By our own rule, a cell is partly crystallised if its cations' strongest Bragg peak is over half a perfect crystal's. Glassy ones have 0.15 to 0.4 of it, and some lie between.", "The hybrid's gaps of these glasses can miss those of real films by about 2 eV either way. Silica's is 9.9 eV against a measured 8.9 (Afanas'ev and Stesmans, 2000), and MgO's barriers on GaN are 2.3 eV for holes and 0.1 for electrons, against a measured 1.2 and 2.8 (Supardan and colleagues, 2019)."], "why_null": "On GaN, this method put the conduction edge about 3 eV too low for MgO, and 1.5 eV too high for an oxide of Al and Ti, so it gives no barrier for electrons for insulators like those.", "against_photoemission": "This very pair wasn't compared. In the check's MgO on GaN, the insulator's conduction edge over the channel's valence edge is 2.91 eV below one group's measured value, and the barrier for holes is 1.12 eV above one group's measured value. Nitrogen moves the valence edge, and this design may miss by another amount.", "percent_of_stacks_with_a_gap": 100.0, "channel_gap_ev": 3.154, "values": {"electron_barrier_ev": null, "hole_barrier_ev": 0.405, "insulator_gap_ev": 4.271, "density_g_cm3": 3.963, "optical_permittivity": 3.6}, "standard_errors_of_sampling": {"electron_barrier_ev": null, "hole_barrier_ev": 0.146, "insulator_gap_ev": 0.09, "density_g_cm3": 0.021, "optical_permittivity": 0.024}, "partly_crystallised_but_counted_with_the_rest": {"stacks": "2 of 10", "cells_of_the_glass": "0 of 6"}, "definitions": "The barrier for holes is the channel's valence edge less the insulator's, and that for electrons is the insulator's conduction edge less the channel's. By our own rule, the glass's valence edge passes over one filled level for every 20 anions, which in oxides usually puts it 0.2 to 0.7 eV under the highest, and with nitrogen can put it further. Its conduction edge passes over up to as many empty levels that are spread over fewer than ten atoms.", "run_times": ["r²SCAN and HSE06 on the channel's crystal in our DFT code (4 atoms): 11 s on 16 vCPUs (Intel Xeon).", "melt, quench and vibrations of the glass with PET-MAD, 6 runs (118 atoms): 2,287 to 2,419 s each on 4 vCPUs (AMD EPYC).", "r²SCAN relaxation of the glass in our DFT code, 6 runs (118 atoms): 241 to 611 s each on 16 vCPUs (Intel Xeon).", "levels of the glass in our DFT code, once with HSE06 and twice with dielectric-dependent PBE0, 6 runs (118 atoms): 428 to 730 s each on 16 vCPUs (Intel Xeon).", "melt and quench of the insulator on the channel with PET-MAD, 10 runs (299 atoms): 1,150 to 1,683 s each on 16 vCPUs (AMD EPYC).", "r²SCAN relaxation of the stack in our DFT code, 10 runs (389 atoms): 443 to 1,243 s each on 16 vCPUs (Intel Xeon)."]}